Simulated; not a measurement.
{"formula": "V2O5", "space_group": "P2_1/m", "property": "point defect", "of": {"defect": "Si on V's site", "site": ["V", "2e", 0.1953, 0.25, 0.4002]}, "method": {"name": "DD-RSH-CAM supercell at one k-point, with the atoms held where r²SCAN+rVV10 left them after a search in PBEsol, and corrected for its size", "program": "VASP 6.6.1, with our DFT code for the band gap and the permittivities, and pydefect 0.10.1 for the correction", "known_error": "Four deep acceptors' levels were 0.4 to 1.2 eV deeper than measured."}, "notes": ["Charges from +3 to −1 were calculated, in a supercell of 84 atoms whose images lie 10.0 Å apart. There, at one mean-value k-point, away from Γ, VASP relaxed 16 defect structures with PBEsol, and then, with r²SCAN+rVV10, the best at each charge that the defect held. A relaxation stops, often at its first step in the second functional, once it is predicted to gain under 4 meV more in the first or 8 meV in the second, and that gain is counted. One that runs out of steps may have up to 50 meV left. The size correction (after Kumagai and Oba) uses a static permittivity of 6 to 48 by axis. Of two sites it is on the one that is lowest at a charge of −1, by 1.82 eV in PBEsol. Its other charges were started only there, and on another site its levels may differ.", "Only the nearest neighbours are listed, so longer bonds may be left out.", "The remaining notes are on the crystal's structure and ground state.", "The measured crystal that matches it was made under high pressure, and may be only metastable at normal pressure.", "A real form can lie above another if it is made at high pressure or temperature. DFT can also misrank two forms, as r²SCAN puts rutile above anatase, and hcp Co above bcc.", "The gap in r²SCAN+rVV10 is typically 20 to 30% too narrow, by our tests."], "caution": "Some of these results are doubtful; see the notes after them.", "values": {"host_band_gap_eV": 3.8, "stable_charges": null, "transition_levels": [{"charges": "+2/-1", "above_valence_band_eV": null, "below_conduction_band_eV": null}]}, "structure": {"cell": {"a": 6.261, "b": 3.537, "c": 7.043, "beta": 90.46}, "sites": [["V", "2e", 0.1953, 0.25, 0.4002], ["V", "2e", 0.742, 0.25, 0.2181], ["O", "2e", 0.0369, 0.25, 0.1983], ["O", "2e", 0.261, 0.25, 0.6958], ["O", "2e", 0.4397, 0.25, 0.3242], ["O", "2e", 0.6765, 0.25, 0.0038], ["O", "2e", 0.8542, 0.25, 0.5325]], "relaxed_in": "r²SCAN+rVV10", "starting_structure": "a measured one from the Crystallography Open Database"}, "ground_state": {"method": "r²SCAN+rVV10", "program": "our DFT code", "energy_above_hull_meV_per_atom": 16, "magnetic_order": "none"}, "notes_on_the_results": {"notes": ["VASP then ran DD-RSH-CAM on five of the defect's structures and on the perfect cell, with the atoms held. Those are the states that were stable in r²SCAN or might become so, and the hybrid hasn't tested any other charge. The valence-band top is the perfect cell's highest level, moved by r²SCAN's step from its k-point to the true top, and the gap of 3.8 eV is DD-RSH-CAM's by our DFT code. DD-RSH-CAM's share of exact exchange falls from 100% at short range to 16% at long range, which is the inverse of the crystal's electronic permittivity, and is half way between at 0.3 Å. Where a band edge is made of d levels whose shell isn't full, DD-RSH-CAM's gap can be far too wide: by 1 to 3 eV in the monoxides from MnO to NiO (Liu et al., 2020, J. Phys.: Condens. Matter 32, 015502). In our tests it is 0.7 eV too wide in TiO₂, whose shell is empty, and in LiCoO₂, whose cobalt has no moment, it is 6.5 eV where HSE06 gives 4.2.", "The study in r²SCAN has these doubts. The closed shell at a charge of +1 came out unstable beside a stable open one, from whose structure it wasn't started. So a lower form or spin of it may have been missed, and its energy and levels aren't settled. The hybrid ran only on its structures, so a level beside a charge of +1 isn't settled here either.", "As the Fermi level rises through the gap, the defect's charge seems to go from +2 to −1. (+2/−1) isn't settled, and came out 1.86 eV above the valence-band top and 1.94 eV below the conduction-band bottom. It takes more than one electron at once (negative U), and there the charge +1 lies 0.63 eV higher and 0 lies 0.11 eV higher.", "Counting from the valence-band top, the study from r²SCAN+rVV10's energies, in HSE06's gap of 2.9 eV, has (+3/+2) at 0.17 eV; (+2/−1) at 1.14 eV. That puts (+3/+2) 2.72 eV and (+2/−1) 1.75 eV below HSE06's conduction-band bottom. Not all of that study's levels are settled.", "At a charge of −1, it has 5 O at 1.65 to 1.85 Å, where V had 4 O at 1.62 to 1.86 Å. At a charge of +2, with one unpaired electron and 89% of the atoms' spin on two O, it has 6 O at 1.72 to 1.83 Å, where V had 4 O at 1.62 to 1.86 Å, and lies 0.5 Å off the site, and one O atom has moved 1.2 Å off its site.", "At a charge of +2, DD-RSH-CAM leaves a force of 2.0 eV/Å, net of any in the perfect cell, on an atom, so that state might gain up to some tenths of an eV by relaxing.", "The remaining notes are on the crystal's structure and ground state.", "The crystal lies 16 meV per atom above another structure of this formula, one from our own calculations in space group P4/n."]}, "run_times": {"this_property": ["Our DFT code, r²SCAN DFPT permittivity and Born charges with their ground state (14 atoms, 96 k-points, further k-points of its own for the field's response): 10 s on 16 vCPUs (AMD EPYC).", "Our DFT code, RPA@r²SCAN dielectric matrix at one q-point with its ground state (14 atoms, 4 k-points, 651 empty bands, 150 eV screening cutoff): 14 s on 16 vCPUs (AMD EPYC).", "Our DFT code, DD-RSH-CAM single point (14 atoms, 72 k-points): 51 s on 16 vCPUs (AMD EPYC).", "Our DFT code, DD-RSH-CAM's screened stand-in single point with band energies (14 atoms, 72 k-points, bands at 6 k-points): 1.8 min on 16 vCPUs (AMD EPYC).", "Our DFT code, r²SCAN single point, 2 runs (14 atoms): 8 s (60 k-points) and 17 s (252 k-points) on 4 vCPUs.", "Our DFT code, r²SCAN single point with band energies (14 atoms, 60 k-points, bands at 137 k-points): 7 s on 16 vCPUs (AMD EPYC).", "Our DFT code, r²SCAN single point with band energies, 4 runs (14 atoms): from 6 s (60 k-points, bands at 10 k-points) to 11 s (108 k-points, bands at 4 k-points) on 4 vCPUs, summing to 37 s.", "Our DFT code, HSE06 single point with band energies (14 atoms, 72 k-points, bands at 6 k-points): 93 s on 16 vCPUs (AMD EPYC).", "Our DFT code, r²SCAN DFPT Γ-point phonons, permittivity and Born charges with their ground state (14 atoms, 96 k-points, further k-points of its own for the field's response): 23 s on 16 vCPUs (AMD EPYC).", "pydefect, finite-size charge corrections, 20 runs: 2 to 3 s each on 4 vCPUs, summing to 49 s.", "Its runs, timed or not, include those on the perfect crystal, and the semilocal search for the defect's structures."]}}